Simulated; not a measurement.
{"formula": "ScCr4Al8", "space_group": "I4/mmm", "property": "magnetic ground state among collinear orders", "method": {"name": "r²SCAN", "program": "dft", "known_error": "On metals of V to Ni other than oxides and halides in our tests, it told rightly whether a magnet has a net moment or is an antiferromagnet in 82 of 96, made strong magnets' net moments 14% too large on average, and gave moments to 13 of 22 that have no magnetic order. Its competing phases and elements may have used any of our builds. Put on one zero, their energies agreed within 0.13 meV per atom in nine of ten, but about one magnetic run in fifty ended in another state."}, "notes": ["The moments are spins alone, and a site's is that within a sphere whose radius is about 0.4 of its atom's shortest bond.", "r²SCAN puts the magnetic metals Cr, Fe and Co too low in energy beside many of their compounds, so one that has been made can seem unstable, most of all where that element is among its competing phases.", "Plain r²SCAN's moments in the antiferromagnetic metals that we tested were about right where the measured ones are large, but 1 to 2 μB too high where those are about 2 μB or less. Plain r²SCAN also gives moments, small or large, to many metals that have no magnetic order."], "caution": "Some of these results are doubtful; see the notes after them.", "structure": {"cell": {"a": 8.918, "c": 5.155}, "sites": [["Sc", "2a", 0, 0, 0], ["Cr", "8f", 0.25, 0.25, 0.25], ["Al", "8i", 0.3458, 0, 0], ["Al", "8j", 0.2773, 0.5, 0]], "relaxed_in": "r²SCAN", "starting_structure": "a guess, made by putting other elements into another crystal's structure, and relaxing or resizing it with learned potentials"}, "values": {"magnetic_order": "antiferromagnetic", "kind_of_order_is_decided_in_this_method": true, "net_moment_μB_per_formula_unit": 0.0, "site_moments_μB": {"Cr": [2.8, -2.8]}, "list_of_orders": [{"order": "the ground state's order (spins opposed in all of the Cr–Cr pairs at 2.58 Å and none at 4.46 Å)", "energy_meV_per_magnetic_atom": -498}, {"order": "spins opposed in all of the Cr–Cr pairs at 2.58 Å and half at 4.46 Å", "energy_meV_per_magnetic_atom": -301}, {"order": "spins opposed in all of the Cr–Cr pairs at 2.58 Å and all at 4.46 Å", "energy_meV_per_magnetic_atom": -226}, {"order": "spins opposed in half of the Cr–Cr pairs at 2.58 Å and half at 4.46 Å", "energy_meV_per_magnetic_atom": -172}, {"order": "parallel spins", "energy_meV_per_magnetic_atom": 0}]}, "ground_state": {"method": "r²SCAN", "program": "dft", "energy_above_hull_meV_per_atom": 39}, "notes_on_the_results": {"notes": ["By their coarse meshes of k-points, the list's energies can be several meV off.", "Spins are opposed in all of the Cr–Cr pairs at 2.58 Å. The spins form alternating (001) layers, 2.6 Å apart.", "This is the lowest state found from 23 collinear starts. The list's distances and energies, per Cr, are from rougher runs with fewer k-points, on one structure close to the final one. With the two compared states relaxed and with the full k-points, this state lies 362 meV per Cr below parallel spins. The list leaves out further states, from +21 up."]}}